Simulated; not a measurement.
{"formula": "Li2BaMg(PO4)2", "space_group": "P-3", "property": "orbital make-up of the electronic states", "method": {"name": "r²SCAN, with Löwdin's projections of the states", "program": "our DFT code", "known_error": "In our tests on 61 crystals, our DFT code and VASP agreed within 0.05 eV on a centre and 1 point on a share nine times in ten, but another choice of orbitals often changes a share by 10 to 60% of itself, and typically moves a centre by 0.1 eV, or by 0.3 for an early metal's d and 0.7 for a metal's p."}, "notes": ["Our DFT code projects the states on free atoms' orbitals, made orthogonal by Löwdin's method, and our own script averages over energy, so counts and shares are approximate.", "A shell's centre is the mean energy of the middle 80% of its filled states, over all its element's atoms, and its marks are the means around their 10% and 90% points. Its count includes its share of the bonds, so a formally empty shell has one too.", "What a shell has below the lowest energy that is counted, as in the 2s bands of N, O and F, is left out, so its count can be short.", "Energies are from the valence-band top, and states are counted down to −12 eV, or −17 for Ba 5p. A shell may have gaps between its marks, so its centre is a mean and needn't be a level. Weight in a distant band can pull a mark far out, and the centre too.", "The shares of the highest filled and the lowest empty state are means over any states that are degenerate with them. Those within 0.3 eV can differ, since a flatter band nearby can outweigh that state.", "The empty d shell of Ba is projected on for the shares, and not for the counts.", "The d shell of Ba is wide enough to take in part of the neighbours' states, so its weight in the filled states can be too high.", "These states are calculated without spin–orbit coupling, which would split Ba 5p.", "The remaining notes are on the crystal's structure and ground state.", "The gap in r²SCAN is typically 20 to 30% too narrow, by our tests."], "caution": "Some of these results are doubtful; see the notes after them.", "structure": {"cell": {"a": 5.04, "c": 7.069}, "sites": [["Li", "2d", "1/3", "2/3", 0.2608], ["Ba", "1a", 0, 0, 0], ["Mg", "1b", 0, 0, 0.5], ["P", "2d", "1/3", "2/3", 0.7495], ["O", "2d", "1/3", "2/3", 0.9671], ["O", "6g", 0.0615, 0.3599, 0.6795]], "relaxed_in": "r²SCAN", "starting_structure": "a calculated one from the Materials Project"}, "values": {"filled_shells": {"Ba 5p": {"electrons_per_atom": 5.9, "centre_eV": -9.9, "lower_mark_eV": -10.0, "upper_mark_eV": -8.1}, "P 3p": {"electrons_per_atom": 1.1, "centre_eV": -4.75, "lower_mark_eV": -5.5, "upper_mark_eV": -2.9}, "O 2p": {"electrons_per_atom": 5.2, "centre_eV": -2.42, "lower_mark_eV": -5.7, "upper_mark_eV": -0.4}}, "shares_within_0.3_eV_of_the_valence_band_top_percent": {"O 2p": 96, "Ba 5d": 1, "the rest": 2}, "shares_within_0.3_eV_of_the_conduction_band_bottom_percent": {"Ba 5d": 46, "P 3p": 8, "O 2p": 6, "the rest": 40}, "shares_of_the_highest_filled_state_percent": {"O 2p": 98, "the rest": 2}, "shares_of_the_lowest_empty_state_percent": {"O 2p": 2, "the rest": 98}}, "ground_state": {"method": "r²SCAN", "program": "our DFT code", "energy_above_hull_meV_per_atom": 0, "magnetic_order": "none"}, "notes_on_the_results": {"notes": ["The highest energy at which Ba 5p holds most of the states is −9.77 eV, and the next band begins 2.00 eV above that.", "The rest of the states lies in shells that aren't named, such as most elements' outer s, or in no orbital, as between the atoms. At the conduction-band bottom it is so large that the named shells are a poor description. Most metals' empty p shells aren't projected on, so their neighbours' counts and shares take in part of that weight."]}, "run_times": {"this_property": ["Our DFT code, r²SCAN single point with density of states, 2 runs (14 atoms, 144 k-points, 1,352-point k-mesh for the density of states): 12 to 13 s each on 16 vCPUs (AMD EPYC).", "Of these, the runs added for the analysis of the shells (methods run: r²SCAN) used 3.5 vCPU-minutes.", "Of these, the runs added for the analysis of the band edges (methods run: r²SCAN) used 3.2 vCPU-minutes.", "A calculation may also rest on runs that weren't added for it."]}}